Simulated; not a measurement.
{"formula": "Hf2TaTe6", "space_group": "C2/m", "property": "relaxed structure and formation energy", "method": {"name": "r²SCAN+rVV10", "program": "dft", "known_error": "On layered crystals in our tests, it missed measured formation enthalpies by 0.08 eV per atom and volumes by 1.9% on average. Its competing phases and elements may have used any of our builds. Put on one zero, their energies agreed within 0.13 meV per atom in nine of ten, but about one magnetic run in fifty ended in another state."}, "notes": ["A learned potential took the relaxation's first steps, and DFT finished it. No distortion of lower symmetry was looked for, except any that an order of spins or orbitals brings, so the crystal may be unstable against one.", "The values with spin–orbit coupling rest on a further run, with no atom moved. All the others leave it out.", "The hull is built from a list of measured and predicted phases of these elements, in the same method. Most of those were relaxed by a learned potential and then loosely by DFT, which in a few left the potential's cell as it was.", "In our tests the cohesive energies of 22 transition metals missed by 0.4 eV per atom on average, and a compound carries its elements' errors in proportion.", "The states at the Fermi level are averaged over about 0.1 eV.", "A label such as Te1 counts that element's sites, in the structure's order.", "The formation energy is relative to hcp Hf, bcc Ta and trigonal Te.", "Our list of phases has no other structure of this formula, so none was compared."], "structure": {"cell": {"a": 17.841, "b": 3.862, "c": 8.313, "beta": 108.79}, "sites": [["Hf", "4i", 0.3346, 0, 0.6693], ["Ta", "2a", 0, 0, 0], ["Te", "4i", 0.1653, 0, 0.0761], ["Te", "4i", 0.1647, 0, 0.5855], ["Te", "4i", 0.4968, 0, 0.2446]], "relaxed_in": "r²SCAN+rVV10", "before_relaxation": {"source": "a calculated one from the Alexandria database", "space_group": "C2/m", "cell": {"a": 18.517, "b": 3.861, "c": 8.589, "beta": 111.6}, "sites": [["Hf", "4i", 0.3346, 0, 0.6698], ["Ta", "2a", 0, 0, 0], ["Te", "4i", 0.1627, 0, 0.0798], ["Te", "4i", 0.1677, 0, 0.5822], ["Te", "4i", 0.4996, 0, 0.2408]]}}, "values": {"formation_energy_eV_per_atom": -0.752, "energy_above_hull_meV_per_atom": 45, "cohesive_energy_eV_per_atom": 4.83, "band_gap_eV": 0.0, "states_at_fermi_level_per_eV_per_atom": 0.38, "unenhanced_sommerfeld_coefficient_mJ_per_K2_per_mol_of_atoms": 0.89, "density_g_per_cm3": 7.98, "volume_Å3_per_atom": 30.13, "magnetic_order": "none", "formation_energy_with_spin_orbit_eV_per_atom": -0.749, "band_gap_with_spin_orbit_eV": 0.0, "states_at_fermi_level_with_spin_orbit_per_eV_per_atom": 0.37, "dimensions_of_bonding": 2, "is_polar": false, "nearest_neighbours_Å": {"Ta–Te": 2.81, "Hf–Te": 2.86}, "neighbours": {"Hf": "6 Te (3 at 2.86, 2 at 2.87 and 1 at 2.88 Å) [HfTe₆ octahedron, angles 85 to 95°]", "Ta": "6 Te (2 at 2.81 and 4 at 2.82 Å) [TaTe₆ octahedron, angles 84 to 96°]", "Te1": "1 Ta at 2.81 Å and 2 Hf at 2.86 Å", "Te2": "3 Hf (2 at 2.87 and 1 at 2.88 Å)", "Te3": "2 Ta at 2.82 Å and 1 Hf at 2.86 Å"}, "shortest_distances_of_other_pairs_Å": {"Hf–Ta": 3.84, "Hf–Hf": 3.86, "Ta–Ta": 3.86}, "lowest_mixture_of_other_formulas": [{"formula": "HfTe2", "space_group": "P-3m1", "share_of_atoms": 0.667, "formation_energy_eV_per_atom": -0.981, "structure_is_from": "the Materials Project"}, {"formula": "TaTe2", "space_group": "C2/m", "share_of_atoms": 0.333, "formation_energy_eV_per_atom": -0.428, "structure_is_from": "the Materials Project"}], "energy_above_that_mixture_meV_per_atom": 45}, "notes_on_the_results": {"notes": ["Through its 6 Te, Hf shares edges with 4 Hf and 2 Ta. Through its 6 Te, Ta shares edges with 4 Hf and 2 Ta.", "The strongest bonds, judged by their lengths, form layers, and the shortest contact between those is Te–Te at 4.07 Å.", "No lower state came from starting with parallel or opposed spins."]}, "run_times": {"relaxation_and_ground_state": ["The learned potential PET-MAD, first guess at the structure, which DFT may not use (9 atoms): 9 s on 4 vCPUs (AMD EPYC).", "r²SCAN+rVV10 single point, 3 runs (9 atoms): from 13 s (135 k-points, light settings) to 16 s (36 k-points, spin-polarised) on 4 vCPUs (AMD EPYC), summing to 44 s.", "r²SCAN+rVV10 single point, 7 runs (spin-polarised, light settings): from 9 s (9 atoms, 135 k-points) to 29 s (18 atoms, 60 k-points) on 16 vCPUs (AMD EPYC), summing to 2.4 min.", "r²SCAN+rVV10 relaxation, 2 runs (9 atoms): 21 s (160 k-points, 7 steps) and 27 s (405 k-points, 5 steps) on 16 vCPUs (AMD EPYC).", "r²SCAN+rVV10 single point with band energies (9 atoms, 160 k-points, bands at 239 k-points): 19 s on 16 vCPUs (AMD EPYC).", "r²SCAN+rVV10 single point with density of states (9 atoms, 80 k-points, 640-point k-mesh for the density of states): 15 s on 16 vCPUs (AMD EPYC).", "r²SCAN+rVV10+SOC single point with density of states (9 atoms, 80 k-points, 640-point k-mesh for the density of states): 46 s on 16 vCPUs (AMD EPYC).", "Together these used 76 vCPU-minutes."]}}